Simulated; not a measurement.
{"formula": "YFe2P2", "space_group": "I4/mmm", "property": "optical response and colour of a metal", "method": {"name": "r²SCAN", "program": "dft", "known_error": "In our tests on 21 metals, its reflectance near 633 nm missed the measured one by 4 percentage points in the median, but by 19 to 28 in copper, TiN and AuAl₂, and in an earlier test by 38 in VN."}, "notes": ["The spectrum is that of independent particles, without local fields or spin–orbit coupling. The free electrons' damping isn't calculated, but taken as 0.1 eV. The transitions between bands are smeared by 0.1 eV, and their lifetimes, which would smooth peaks and dips, are left out.", "A reflectance is a flat surface's at normal incidence, and the colour is that of its mirror reflection in daylight. They and ε are means over polarisations. The film is free-standing and has that mean ε, and the sunlight is AM1.5G. The sphere is far smaller than the wavelength, and a value for a range is a mean over photon energy.", "These are the figures of the magnetic order that is given, and can change much with that order. The plasma energy and colour can be far off if the moments are false.", "The lowest plasmon is taken as the first energy at which ε₁ rises through zero with an ε₂ under 2, or under 5 if that zero is sharp. The strongest peak of energy loss can lie far higher. Over 8 eV ε₁ often grazes zero, so the plasmon can be many eV wide, and another zero could have counted. Its energy hasn't been tested against measurement.", "The remaining notes are on the crystal's structure and ground state.", "r²SCAN puts the magnetic metals Cr, Fe and Co too low in energy beside many of their compounds, so one that has been made can seem unstable, most of all where that element is among its competing phases.", "In square sheets of Fe in tetrahedra, r²SCAN gives moments that are too large, and often a gap. Real crystals with such sheets are mostly metals, with smaller moments or, as in FeSe and LiFeAs, no magnetic order.", "r²SCAN can give a metal moments that are too large, or that the real one lacks, and can choose the wrong order."], "values": {"unscreened_plasma_energy_of_free_electrons_eV": 3.1, "least_unscreened_plasma_energy_over_polarisations_eV": 2.7, "polarisation_of_plasmon_and_onset": "across c", "lowest_plasmon_eV": 20.13, "interband_onset_eV": null, "reflectance_percent": {"450 nm": 39, "550 nm": 44, "633 nm": 49, "650 nm": 50}, "permittivity_at_633_nm": {"ε1": 0.99, "ε2": 17}, "interband_ε2": {"0.5 eV": 51, "0.75 eV": 38, "1 eV": 26, "1.25 eV": 21, "1.5 eV": 22, "2 eV": 16, "3 eV": 9.7, "5 eV": 11}, "colour_CIELAB": {"L*": 73, "a*": 2, "b*": 6, "C*": 7}, "sunlight_absorbed_by_an_opaque_piece_percent": 49, "daylight_through_a_10_nm_film_percent": 32, "width_of_hyperbolic_range_eV": 0.0, "absorption_of_a_small_sphere_in_water_um2_per_um3": {"400 to 700 nm": 17, "700 to 1350 nm": 5.8}, "mean_interband_ε2_from_800_to_2500_nm": 30}, "structure": {"cell": {"a": 3.815, "c": 9.559}, "sites": [["Y", "2a", 0, 0, 0], ["Fe", "4d", 0, 0.5, 0.25], ["P", "4e", 0, 0, 0.3658]], "relaxed_in": "r²SCAN", "starting_structure": "a calculated one, made by putting other elements into a structure from the Materials Project or the Crystallography Open Database and relaxing it with the learned potential PET-OMat"}, "ground_state": {"method": "r²SCAN", "program": "dft", "energy_above_hull_meV_per_atom": 53, "magnetic_order": "antiferromagnetic"}, "notes_on_the_results": {"notes": ["The free electrons' plasma energy is 3.10 eV (3.3 across c and 2.7 along c). The plasmon is given for light polarised across c, where the crystal conducts best. That polarisation's ε₁ first rises through zero at 0.55 eV, but with an ε₂ of 29 that is too damped to count as a plasmon. The lowest zero that is sharp, or has little loss, is the plasmon at 20.13 eV.", "Up to 8 eV, the mean ε₂ of the transitions between bands has local peaks of 51 at 0.5 eV and 11 at 4.6 eV. For light polarised across c, the ε₂ of the transitions between bands is already over 1 at 0.3 eV, the lowest energy that is looked at, so no onset is given. A clear window, in which it stays under 1 just above the plasmon, is looked for only where the plasmon lies under 5 eV.", "At 633 nm, depending on the polarisation, it reflects 51% across c and 45% along c, a contrast of 6 points.", "The absorption of a small sphere of it in water has no strong, clear peak between 0.5 and 5 eV, but rises to 38 μm² per μm³ by 5 eV. The sphere's plasmon needs ε₁ near −3.5 and a small ε₂.", "From 6.15 eV to 7.60 eV, ε₁ is negative for one polarisation and positive for another, and that is the widest of several such stretches. But to count as hyperbolic it has to be larger in size than ε₂ in both, and no such range is 0.05 eV wide. Within that stretch it comes nearest at 7.32 eV, where ε is 2.6 + 7.1i across c and −2.8 + 7.3i along c."]}, "run_times": {"this_property": ["r²SCAN single point with independent-particle optics (10 atoms, 648 k-points, 324-point k-mesh for the optics, 128 bands, k·p interpolation between the k-points, spin-polarised): 2.0 min on 4 vCPUs (AMD EPYC)."]}}